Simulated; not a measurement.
{"formula": "Hg2V3Br8", "space_group": "C2/m", "property": "magnetic ground state among collinear orders", "method": {"name": "r²SCAN+U+rVV10 (U = 1 eV on V)", "program": "dft", "known_error": "On oxides and halides with a U in our tests, it told rightly whether a magnet has a net moment or is an antiferromagnet in 158 of 184, missed measured ordered moments by 0.3 μB on average, and gave an order to 10 of 11 that really have none. Its competing phases and elements may have used any of our builds. Put on one zero, their energies agreed within 0.13 meV per atom in nine of ten, but about one magnetic run in fifty ended in another state."}, "notes": ["The moments are spins alone, and a site's is that within a sphere whose radius is about 0.4 of its atom's shortest bond.", "A label such as V1 counts that element's sites, in the structure's order.", "The values with spin–orbit coupling rest on a further run, with no atom moved and the spins started along c. All the others leave it out.", "The polarisation is averaged over about 0.1 eV."], "caution": "Some of these results are doubtful; see the notes after them.", "values": {"magnetic_order": "ferromagnetic", "kind_of_order_is_decided_in_this_method": false, "net_moment_μB_per_formula_unit": 7.0, "magnetisation_T": 0.19, "site_moments_μB": {"Hg": -0.03, "V1": 1.96, "V2": 2.24, "Br2": -0.04, "Br3": -0.05}, "spin_polarisation_at_fermi_level_percent": 80, "whole_band_gap_of_the_insulating_spin_eV": 2.04, "with_spin_orbit": {"sizes_of_spin_moments_μB": {"V": {"from": 1.96, "to": 2.24}}, "net_spin_moment_μB_per_formula_unit": 7.01}, "without_it_on_the_same_k_points": {"sizes_of_spin_moments_μB": {"V": {"from": 1.96, "to": 2.24}}, "net_spin_moment_μB_per_formula_unit": 7.0}, "list_of_orders": [{"order": "parallel spins", "energy_meV_per_magnetic_atom": 0}, {"order": "spins opposed in none of the V2–V2 pairs at 3.59 Å, none of the V1–V2 pairs at 3.75 Å, none of the V1–V1 pairs at 6.45 Å and all of the V2–V2 pairs at 8.85 Å", "energy_meV_per_magnetic_atom": 0.8}, {"order": "spins opposed in none of the V2–V2 pairs at 3.59 Å, half of the V1–V2 pairs at 3.75 Å, none of the V1–V1 pairs at 6.45 Å and half of the V2–V2 pairs at 8.85 Å", "energy_meV_per_magnetic_atom": 9.7}, {"order": "spins opposed in all of the V2–V2 pairs at 3.59 Å, none of the V1–V2 pairs at 3.75 Å, none of the V1–V1 pairs at 6.45 Å and half of the V2–V2 pairs at 8.85 Å", "energy_meV_per_magnetic_atom": 28}]}, "structure": {"cell": {"a": 17.705, "b": 7.414, "c": 6.453, "beta": 93.01}, "sites": [["Hg", "4i", 0.2528, 0, 0.992], ["V", "2a", 0, 0, 0], ["V", "4h", 0, 0.2582, 0.5], ["Br", "4i", 0.0847, 0, 0.3455], ["Br", "4i", 0.4128, 0, 0.6306], ["Br", "8j", 0.0796, 0.2411, 0.8445]], "relaxed_in": "r²SCAN+U+rVV10 (U = 1 eV on V)", "starting_structure": "a calculated one from the Alexandria database"}, "ground_state": {"method": "r²SCAN+U+rVV10", "program": "dft", "energy_above_hull_meV_per_atom": 159}, "notes_on_the_results": {"notes": ["By their coarse meshes of k-points, the list's energies can be several meV off.", "The crystal's strongest bonds, judged by their lengths, formed layers before its relaxation, and now form a three-dimensional network.", "The magnetic order is undecided, since the lowest states are too close to rank with confidence. One of them has opposed spins and no net moment, and the values are for another.", "This is the lowest state found from 20 collinear starts. The list's distances and energies, per V, are from rougher runs with fewer k-points, on the structure relaxed from parallel spins. With the full k-points, and relaxed only where that promised a gain, the best other state lies 0.6 meV per V higher. The list leaves out further states, from +11.1 up.", "The electrons with a U may settle in several states, and this is the lowest that a search found in this cell.", "It is a half-metal, with its gap in the minority spin. The polarisation's average reaches an edge of that gap, so the polarisation isn't a half-metal's 100% in the other spin, and the crystal may only be near one.", "The crystal comes out as a metal with its U, which suits insulators: a U favours moments, and an order of charges or orbitals that would open a gap can be missed."]}}